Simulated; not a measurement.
{"formula": "V6AuGa", "space_group": "Pm-3", "property": "optical response and colour of a metal", "method": {"name": "r²SCAN", "program": "dft", "known_error": "In our tests on 21 metals, its reflectance near 633 nm missed the measured one by 4 percentage points in the median, but by 19 to 28 in copper, TiN and AuAl₂, and in an earlier test by 38 in VN."}, "notes": ["The spectrum is that of independent particles, without local fields or spin–orbit coupling. The free electrons' damping isn't calculated, but taken as 0.1 eV. The transitions between bands are smeared by 0.1 eV, and their lifetimes, which would smooth peaks and dips, are left out.", "A reflectance is a flat surface's at normal incidence, and the colour is that of its mirror reflection in daylight. They and ε are means over polarisations. The film is free-standing and has that mean ε, and the sunlight is AM1.5G. The sphere is far smaller than the wavelength, and a value for a range is a mean over photon energy.", "These are the figures of the magnetic order that is given, and can change much with that order. The plasma energy and colour can be far off if the moments are false. Its magnetic order, with its orbitals, has less symmetry than the structure, and so adds to any difference between polarisations. Domains, or warmth, would average that part out.", "The lowest plasmon is taken as the first energy at which ε₁ rises through zero with an ε₂ under 2, or under 5 if that zero is sharp. The strongest peak of energy loss can lie far higher. Over 8 eV ε₁ often grazes zero, so the plasmon can be many eV wide, and another zero could have counted. Its energy hasn't been tested against measurement.", "The remaining notes are on the crystal's structure and ground state.", "r²SCAN can give a metal moments that are too large, or that the real one lacks, and can choose the wrong order."], "caution": "The crystal's structure or ground state is in some doubt; see the notes after the results.", "values": {"unscreened_plasma_energy_of_free_electrons_eV": 2.07, "polarisation_of_plasmon_and_onset": "in the direction in which the crystal conducts best", "lowest_plasmon_eV": 17.39, "interband_onset_eV": null, "reflectance_percent": {"450 nm": 57, "550 nm": 60, "633 nm": 59, "650 nm": 59}, "permittivity_at_633_nm": {"ε1": 0.31, "ε2": 29}, "interband_ε2": {"0.5 eV": 74, "0.75 eV": 58, "1 eV": 47, "1.25 eV": 42, "1.5 eV": 40, "2 eV": 28, "3 eV": 19, "5 eV": 8.5}, "colour_CIELAB": {"L*": 82, "a*": -1, "b*": 2, "C*": 2}, "sunlight_absorbed_by_an_opaque_piece_percent": 38, "daylight_through_a_10_nm_film_percent": 16, "width_of_hyperbolic_range_eV": null, "absorption_of_a_small_sphere_in_water_um2_per_um3": {"400 to 700 nm": 11, "700 to 1350 nm": 3.5}, "mean_interband_ε2_from_800_to_2500_nm": 49}, "structure": {"cell": {"a": 4.845}, "sites": [["V", "6f", 0.2522, 0, 0.5], ["Au", "1a", 0, 0, 0], ["Ga", "1b", 0.5, 0.5, 0.5]], "relaxed_in": "r²SCAN", "starting_structure": "a calculated one from the Open Quantum Materials Database"}, "ground_state": {"method": "r²SCAN", "program": "dft", "energy_above_hull_meV_per_atom": 16, "magnetic_order": "antiferromagnetic"}, "notes_on_the_results": {"notes": ["The free electrons' plasma energy is 2.07 eV (2.3 at 55° from c, 1.9 at 36° from c and 1.9 at 41° from a). The plasmon is given for light polarised in the direction in which the crystal conducts best. That polarisation's ε₁ first rises through zero at 0.63 eV, but with an ε₂ of 58 that is too damped to count as a plasmon. The lowest zero that is sharp, or has little loss, is the plasmon at 17.39 eV.", "For light polarised in the direction in which the crystal conducts best, the ε₂ of the transitions between bands is already over 1 at 0.3 eV, the lowest energy that is looked at, so no onset is given. A clear window, in which it stays under 1 just above the plasmon, is looked for only where the plasmon lies under 5 eV.", "At 633 nm, by axis, ε is −0.62 + 30i at 39° from c, −0.62 + 30i at 37° from a and 2.2 + 27i at 55° from b. Depending on the polarisation, the reflectance runs from 57 to 60%, a contrast of 3 points.", "The absorption of a small sphere of it in water has no strong, clear peak between 0.5 and 5 eV, but rises to 60 μm² per μm³ by 5 eV. The sphere's plasmon needs ε₁ near −3.5 and a small ε₂.", "From 1.87 eV to 2.27 eV, ε₁ is negative for one polarisation and positive for another, and that is the widest of several such stretches. But to count as hyperbolic it has to be larger in size than ε₂ in both, and no such range is 0.05 eV wide. Within that stretch it comes nearest at 2.17 eV, where ε is −1.8 + 29i at 38° from b and 1.6 + 27i at 55° from b.", "The order of its spins splits polarisations that the structure makes alike, so its contrast between polarisations and any hyperbolic range may owe something to that order, and aren't given as values.", "The remaining notes are on the crystal's structure and ground state.", "In its magnetic order, a distortion strains the crystal by up to 1.1% and shifts atoms by up to 0.03 Å, which is averaged out in the structure that is given."]}, "run_times": {"this_property": ["r²SCAN single point with independent-particle optics (8 atoms, 864 k-points, 66 empty bands, k·p interpolation between the k-points, spin-polarised): 45 min on 16 vCPUs (AMD EPYC)."]}}